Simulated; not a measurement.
{"formula": "Sc3CuN", "space_group": "Cmcm", "property": "magnetic ground state among collinear orders", "method": {"name": "r²SCAN", "program": "dft", "known_error": "On metals with no moment on V to Ni or in an f shell in our tests, it told rightly whether a magnet has a net moment or is an antiferromagnet in 4 of 7, gave moments to 7 of 18 that have no magnetic order, and made weak magnets' moments several times too large. Its competing phases and elements may have used any of our builds. Put on one zero, their energies agreed within 0.13 meV per atom in nine of ten, but about one magnetic run in fifty ended in another state."}, "notes": ["The moments are spins alone, and a site's is that within a sphere whose radius is about 0.4 of its atom's shortest bond.", "A label such as Sc1 counts that element's sites, in the structure's order.", "The polarisation is averaged over about 0.1 eV."], "caution": "Some of these results are doubtful; see the notes after them.", "structure": {"cell": {"a": 3.245, "b": 11.557, "c": 8.709}, "sites": [["Sc", "4c", 0, 0.0569, 0.25], ["Sc", "8f", 0, 0.3748, 0.0574], ["Cu", "4c", 0, 0.7473, 0.25], ["N", "4a", 0, 0, 0]], "relaxed_in": "r²SCAN", "starting_structure": "a calculated one from the Open Quantum Materials Database"}, "values": {"magnetic_order": "ferromagnetic", "kind_of_order_is_decided_in_this_method": false, "net_moment_μB_per_formula_unit": 1.31, "magnetisation_T": 0.19, "site_moments_μB": {"Sc1": 0.21, "Sc2": 0.13, "Cu": 0.05}, "spin_polarisation_at_fermi_level_percent": 28, "list_of_orders": [{"order": "parallel spins", "energy_meV_per_magnetic_atom": 0}, {"order": "spins opposed in half of the Sc1–Sc1 pairs at 4.55 Å, half at 5.59 Å, none at 6.00 Å and half at 6.44 Å", "energy_meV_per_magnetic_atom": 1.0}, {"order": "spins opposed in none of the Sc1–Sc1 pairs at 4.55 Å, none at 5.59 Å, all at 6.00 Å and all at 6.44 Å", "energy_meV_per_magnetic_atom": 6.7}, {"order": "spins opposed in half of the Sc1–Sc1 pairs at 5.59 Å, none at 6.00 Å and none at 6.44 Å (0.2 μB on only half of the Sc)", "energy_meV_per_magnetic_atom": 7.3}, {"order": "spins opposed in all of the Sc1–Sc1 pairs at 4.55 Å, all at 5.59 Å, all at 6.00 Å and none at 6.44 Å", "energy_meV_per_magnetic_atom": 13.6}]}, "ground_state": {"method": "r²SCAN", "program": "dft", "energy_above_hull_meV_per_atom": 67}, "notes_on_the_results": {"notes": ["By their coarse meshes of k-points, the list's energies can be several meV off.", "Another structure of this formula, one from OQMD in space group Imma, lies 66 meV per atom below the crystal.", "The magnetic order is undecided, since the lowest states are too close to rank with confidence. One of them has opposed spins and no net moment, and the values are for another. The pairs that N bridges at over 140° are Sc–N–Sc at 4.46 Å (180°) and 4.55 Å (180°). DFT often gives a metal weak moments that the real one lacks, so this one's may not be real.", "This is the lowest state found from 13 collinear starts. The list's distances and energies, per Sc, are from rougher runs with fewer k-points, on the structure relaxed from parallel spins. With the two compared states relaxed and with the full k-points, the best other state lies 1.5 meV per Sc higher. The list leaves out further states, from +7.4 up."]}}